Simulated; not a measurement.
{"formula": "Ni2Ru3Ir6", "space_group": "P-1", "property": "relaxed structure and formation energy", "method": {"name": "r²SCAN", "program": "our DFT code", "known_error": "On alloys and other crystals with few anions or none in our tests, it missed measured formation enthalpies by 0.05 eV per atom and volumes by 1.5% on average. Its competing phases and elements may have used any of our builds. Put on one zero, their energies agreed within 0.13 meV per atom in nine of ten, but about one magnetic run in fifty ended in another state."}, "notes": ["A learned potential took the relaxation's first steps, and DFT finished it. No distortion of lower symmetry was looked for, except any that an order of spins or orbitals brings, so the crystal may be unstable against one.", "The values with spin–orbit coupling rest on a further run, with no atom moved. All the others leave it out. In our tests on six compounds, our DFT code and VASP differed by 0.01 eV per atom on average in the coupling's effect on the formation energy.", "The hull is built from a list of measured and predicted phases of these elements, in the same method. Most of those were relaxed by a learned potential and then loosely by DFT, which in a few left the potential's cell as it was.", "In our tests the cohesive energies of 22 transition metals missed by 0.4 eV per atom on average, and a compound carries its elements' errors in proportion.", "The states at the Fermi level are averaged over about 0.1 eV.", "A label such as Ru1 counts that element's sites, in the structure's order.", "The formation energy is relative to ferromagnetic fcc Ni, hcp Ru and fcc Ir.", "Our list of phases has no other structure of this formula, so none was compared."], "values": {"formation_energy_eV_per_atom": 0.019, "energy_above_hull_meV_per_atom": 58, "cohesive_energy_eV_per_atom": 6.43, "band_gap_eV": 0.0, "states_at_fermi_level_per_eV_per_atom": 1.03, "unenhanced_sommerfeld_coefficient_mJ_per_K2_per_mol_of_atoms": 2.43, "density_g_per_cm3": 17.68, "volume_Å3_per_atom": 13.44, "magnetic_order": "none", "formation_energy_with_spin_orbit_eV_per_atom": 0.009, "band_gap_with_spin_orbit_eV": 0.0, "states_at_fermi_level_with_spin_orbit_per_eV_per_atom": 1.03, "dimensions_of_bonding": 3, "is_polar": false, "nearest_neighbours_Å": {"Ni–Ir": 2.61, "Ru–Ir": 2.63, "Ni–Ru": 2.65}, "neighbours": {"Ni": "7 Ir at 2.61 to 2.71 Å, 2 Ni at 2.64 and 2.69 Å and 3 Ru (1 at 2.65, 1 at 2.66 and 1 at 2.70 Å) [cuboctahedron]", "Ru1": "2 Ni at 2.65 Å, 8 Ir at 2.66 to 2.69 Å and 2 Ru at 2.68 Å [cuboctahedron]", "Ru2": "8 Ir at 2.63 to 2.69 Å, 2 Ru at 2.64 and 2.68 Å and 2 Ni at 2.66 and 2.70 Å [cuboctahedron]", "Ir1": "3 Ni (1 at 2.61, 1 at 2.64 and 1 at 2.68 Å), 3 Ru (1 at 2.63 and 2 at 2.67 Å) and 6 Ir at 2.66 to 2.71 Å [cuboctahedron]", "Ir2": "2 Ni at 2.64 and 2.71 Å, 6 Ir (1 at 2.65, 2 at 2.66 and 3 at 2.68 Å) and 4 Ru (2 at 2.66, 1 at 2.68 and 1 at 2.69 Å) [cuboctahedron]", "Ir3": "5 Ru at 2.65 to 2.69 Å, 5 Ir (3 at 2.66 and 2 at 2.70 Å) and 2 Ni at 2.66 and 2.67 Å [cuboctahedron]"}, "lowest_mixture_of_other_formulas": [{"formula": "RuIr", "space_group": "Pmma", "share_of_atoms": 0.5, "formation_energy_eV_per_atom": -0.052, "structure_is_from": "our own calculations"}, {"formula": "NiIr", "space_group": "I4_1/amd", "share_of_atoms": 0.364, "formation_energy_eV_per_atom": -0.021, "structure_is_from": "Alexandria"}, {"formula": "RuIr5", "space_group": "Cmmm", "share_of_atoms": 0.136, "formation_energy_eV_per_atom": -0.038, "structure_is_from": "Alexandria"}], "energy_above_that_mixture_meV_per_atom": 58}, "structure": {"cell": {"a": 4.643, "b": 5.946, "c": 5.953, "alpha": 107.23, "beta": 104.95, "gamma": 97.44}, "sites": [["Ni", "2i", 0.2677, 0.4515, 0.0869], ["Ru", "1a", 0, 0, 0], ["Ru", "2i", 0.0882, 0.8177, 0.3682], ["Ir", "2i", 0.1822, 0.6334, 0.7331], ["Ir", "2i", 0.363, 0.2734, 0.4504], ["Ir", "2i", 0.4555, 0.0929, 0.8161]], "relaxed_in": "r²SCAN", "before_relaxation": {"source": "a calculated one from the Alexandria database", "space_group": "P-1", "cell": {"a": 4.685, "b": 6, "c": 6.012, "alpha": 107.18, "beta": 104.99, "gamma": 97.39}, "sites": [["Ni", "2i", 0.2683, 0.4516, 0.087], ["Ru", "1a", 0, 0, 0], ["Ru", "2i", 0.0884, 0.8173, 0.3679], ["Ir", "2i", 0.1828, 0.6338, 0.7328], ["Ir", "2i", 0.3629, 0.2737, 0.4505], ["Ir", "2i", 0.4553, 0.0923, 0.8157]]}}, "notes_on_the_results": {"notes": ["No lower state came from starting with parallel or opposed spins."]}, "run_times": {"relaxation_and_ground_state": ["The learned potential PET-OMat, first guess at the structure, which DFT may not use (11 atoms): 10 s on 4 vCPUs (AMD EPYC).", "Our DFT code, r²SCAN single point (11 atoms, 80 k-points, spin-polarised): 33 s on 4 vCPUs (Intel Xeon).", "Our DFT code, r²SCAN single point, 35 runs: from 8 s (11 atoms, 240 k-points, light settings) to 4.3 min (22 atoms, 352 k-points, spin-polarised) on 16 vCPUs, summing to 30 min.", "Our DFT code, r²SCAN relaxation, 2 runs (11 atoms): 32 s (288 k-points, 5 steps) and 55 s (630 k-points, 4 steps) on 16 vCPUs (Intel Xeon).", "Our DFT code, r²SCAN single point with band energies (11 atoms, 324 k-points, bands at 704 k-points): 55 s on 16 vCPUs (Intel Xeon).", "Our DFT code, r²SCAN single point with density of states (11 atoms, 140 k-points, 1,120-point k-mesh for the density of states): 29 s on 16 vCPUs (Intel Xeon).", "Our DFT code, r²SCAN+SOC single point with density of states (11 atoms, 140 k-points, 1,120-point k-mesh for the density of states): 3.5 min on 16 vCPUs (Intel Xeon).", "Together these used 9.8 vCPU-hours."]}}